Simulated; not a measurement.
{"formula": "CsAg2IrCl8", "space_group": "P-1", "property": "magnetic ordering temperature, exchange couplings and magnons", "method": {"name": "r²SCAN linear response, with a classical Monte Carlo", "program": "The DFT code and UppASD 6.0.2"}, "notes": ["These values belong to the calculated collinear order, which may well not be the real one, and another order would have others.", "The spins are turned slightly, with all the electrons free to relax, and the energy is mapped on E = −Σ J e·e over pairs of unit vectors, so a positive J favours parallel spins.", "The model leaves out anisotropy, which can hold a collinear order against a small gain.", "The Curie–Weiss temperature is much rougher than an ordering temperature, and can have the wrong sign where couplings compete.", "A coupling's neighbours are the number of such pairs that an atom of its first site has, on average.", "An element's sites are numbered as they come in the structure.", "The values leave out spin–orbit coupling.", "The remaining notes are on the crystal's structure and ground state.", "Without a U, r²SCAN+rVV10 can turn an insulating oxide or halide with moments into a metal.", "The magnetic orders were compared without spin–orbit coupling, which is strong on Ir, and can change which is lowest.", "r²SCAN+rVV10 can give a metal moments that are too large, or that the real one lacks, and can choose the wrong order."], "caution": "Some of these results are doubtful; see the notes after them.", "structure": {"cell": {"a": 6.304, "b": 6.52, "c": 8.004, "alpha": 75.8, "beta": 84.73, "gamma": 90.98}, "sites": [["Cs", "1a", 0, 0, 0], ["Ag", "2i", 0.4434, 0.5031, 0.2195], ["Ir", "1g", 0, 0.5, 0.5], ["Cl", "2i", 0.0872, 0.5361, 0.7698], ["Cl", "2i", 0.254, 0.7662, 0.3666], ["Cl", "2i", 0.2624, 0.2542, 0.4992], ["Cl", "2i", 0.4906, 0.2205, 0.0612]], "relaxed_in": "r²SCAN+rVV10", "starting_structure": "a calculated one from the Alexandria database"}, "values": {"curie_temperature_K": null, "mean_field_temperature_K": null, "curie_weiss_temperature_K": 102, "model_keeps_the_order": false, "magnon_bandwidth_meV": null, "mean_spins_with_what_they_induce_μB": {"Ag": 0.63, "Ir": 0.72}, "chief_couplings": [{"pair": "Ag–Ir", "distance_Å": 3.42, "neighbours": 1, "J_meV": 13.5}, {"pair": "Ag–Ir", "distance_Å": 4.33, "neighbours": 1, "J_meV": 1.1}, {"pair": "Ag–Ag", "distance_Å": 3.53, "neighbours": 1, "J_meV": 9.2}, {"pair": "Ag–Ag", "distance_Å": 6.52, "neighbours": 2, "J_meV": 0.7}, {"pair": "Ag–Ag", "distance_Å": 6.83, "neighbours": 1, "J_meV": -7.7}, {"pair": "Ag–Ag", "distance_Å": 8.18, "neighbours": 1, "J_meV": 1.7}, {"pair": "Ir–Ir", "distance_Å": 6.3, "neighbours": 2, "J_meV": 10.2}]}, "ground_state": {"method": "r²SCAN+rVV10", "program": "dft", "energy_above_hull_meV_per_atom": 45, "magnetic_order": "ferromagnetic", "kind_of_order_is_decided_in_this_method": false}, "notes_on_the_results": {"notes": ["An oxide or a halide without a gap is often a false metal, whose couplings can be far from the real crystal's.", "In this calculation it is a metal. The moments on Cl2 (0.12 μB), Cl3 (0.13 μB) and Cl4 (0.21 μB) count as induced, and not as spins. Induced moments are by Hirshfeld's partitioning. Divalent silver is like divalent copper, for which KCuF₃ came out over four times too warm, and it has hardly been tested here.", "All of one atom's couplings add up to: Ag +15.3, Ir +44.1 meV. The model fades them out between 12 and 24 Å, and each sum is of the faded ones, though the chief couplings are given whole.", "Cooled in UppASD, the model ends in a spiral or canted state, 1.3 meV per spin below this order. That gain is 9.7% of the cooled state's energy. In that state the Ag–Ir pairs at 3.42 Å that are parallel in this order have a mean cosine of +0.64, and the Ag–Ag pairs at 6.83 Å that are parallel in this order have a mean cosine of −0.17.", "In a classical Monte Carlo (UppASD) the cooled state orders at 36 K, against 127 K in mean field. Since that state isn't the collinear order that was calculated, neither of its temperatures is given as a value. Couplings from small turns may not hold so far from the calculated order, so they suggest only that turning some spins would lower it. Moments this small change their size as they turn, which the model leaves out, so the temperatures may be wrong by a factor of two or more.", "The response is on a k-mesh of 300 points, with a smearing of 0.1 eV.", "A metal's distant couplings converge slowly. In our test on 142 metals of up to 16 atoms, by the force theorem, a k-mesh 1.5 times as fine, with the couplings faded out by 36 Å, changed the mean-field temperature by a median 1%. It changed those stiffnesses and magnon speeds that we would give as values by a median 3%, and one in ten by over 14%, and it reversed the order's stability against small turns in 9 of the metals.", "The remaining notes are on the crystal's structure and ground state.", "The magnetic order is undecided, since the lowest states are too close to rank with confidence.", "Spin–orbit coupling takes the ground state's density of states at the Fermi level from 0.41 to 0.51 per eV per atom."]}, "run_times": {"this_property": ["r²SCAN single point (12 atoms, 48 k-points, spin-polarised, light settings): 5 s on 16 vCPUs (AMD EPYC).", "r²SCAN single point with exchange couplings (12 atoms, 300 k-points, spin-polarised): 4.7 min on 16 vCPUs (Intel Xeon).", "UppASD, classical Heisenberg Monte Carlo temperature scan with the model's ground state (3 spins and 825 couplings per cell, supercells of some thousands of spins): 4.4 min on 2 vCPUs (Intel Xeon).", "Together these used 85 vCPU-minutes."]}}